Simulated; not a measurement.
{"formula": "La2Sc2Ge2H", "space_group": "I4/mmm", "property": "magnetic ground state among collinear orders", "method": {"name": "r²SCAN", "program": "dft", "known_error": "On metals with no moment on V to Ni or in an f shell in our tests, it told rightly whether a magnet has a net moment or is an antiferromagnet in 4 of 7, gave moments to 7 of 18 that have no magnetic order, and made weak magnets' moments several times too large. Its competing phases and elements may have used any of our builds. Put on one zero, their energies agreed within 0.13 meV per atom in nine of ten, but about one magnetic run in fifty ended in another state."}, "notes": ["The moments are spins alone, and a site's is that within a sphere whose radius is about 0.4 of its atom's shortest bond.", "The polarisation is averaged over about 0.1 eV.", "r²SCAN can give a metal moments that are too large, or that the real one lacks, and can choose the wrong order."], "caution": "Some of these results are doubtful; see the notes after them.", "values": {"magnetic_order": "ferromagnetic", "kind_of_order_is_decided_in_this_method": true, "net_moment_μB_per_formula_unit": 2.62, "magnetisation_T": 0.2, "site_moments_μB": {"La": 0.21, "Sc": 0.3, "Ge": -0.06}, "spin_polarisation_at_fermi_level_percent": 45, "list_of_orders": [{"order": "parallel spins", "energy_meV_per_magnetic_atom": 0}, {"order": "La opposed to Sc (spins opposed in all of the La–Sc pairs at 3.63 Å and none of the La–La pairs at 5.80 Å)", "energy_meV_per_magnetic_atom": 21}, {"order": "spins opposed in all of the La–La pairs at 5.80 Å (no moment on Sc)", "energy_meV_per_magnetic_atom": 34}]}, "structure": {"cell": {"a": 4.364, "c": 16.306}, "sites": [["La", "4e", 0, 0, 0.1778], ["Sc", "4c", 0, 0.5, 0], ["Ge", "4e", 0, 0, 0.3814], ["H", "2a", 0, 0, 0]], "relaxed_in": "r²SCAN", "starting_structure": "a calculated one from the Alexandria database"}, "ground_state": {"method": "r²SCAN", "program": "dft", "energy_above_hull_meV_per_atom": 5}, "notes_on_the_results": {"notes": ["By their coarse meshes of k-points, the list's energies can be several meV off.", "This is the lowest state found from 11 collinear starts. The list's distances and energies, per La or Sc atom, are from rougher runs with fewer k-points, on the structure relaxed from parallel spins. With the two compared states relaxed and with the full k-points, the best other state lies 19.0 meV per La or Sc atom higher. The list leaves out further states, from +36 up."]}}